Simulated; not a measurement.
{"step": "SiCl2* → SiCl* + Cl*", "face": "HfSi(210)", "about": "Part of a network of reactions for the thermal atomic layer deposition of HfSi on itself. The slab was cut from the crystal at rev-vdW-DF2's lattice (a = 6.878, b = 3.778, c = 5.234 Å), and is 6.0 Å thick, with its lowest 42% of atoms held and Si outermost. In rev-vdW-DF2 it had the lowest surface energy of 39 endings of 9 low-index faces that aren't polar, each in its smallest cell, at chemical potentials midway between those of the film's equilibria with its two neighbouring solids. In rev-vdW-DF2's tests of this slab with Cl, CO and an adatom, a finer k-mesh than the energies' moved an energy of adsorption by up to 0.004 eV (0.2%), a wider cell (where the site was the same) by 0.009 eV (0.5%), and more held layers by 0.07 eV (4.1%), where the percentages are of those energies' mean size.", "method": "Plane-wave PAW DFT in our DFT code. rev-vdW-DF2 made the structures and vibrations, from starts that learned potentials proposed, and r²SCAN+rVV10, optB88-vdW and RPBE are single points on those structures. optB88-vdW is close kin to rev-vdW-DF2, so their agreement shows little, and RPBE has no dispersion, so it binds large fragments too weakly. A star marks what is adsorbed. Each fragment is alone in its cell on a clean face, where a film that grows is crowded and rough. Energies are electronic, with no zero-point energy unless they say so. The slab is Hf24Si24, with its lowest 20 atoms held, in a cell of 1.07 nm² by 22.5 Å, with a dipole correction. Its k-mesh is 2×2 shifted for structures and 3×3 for energies, which are extrapolated from a Gaussian smearing of 0.2 eV. Each energy had a search for lower electronic states. rev-vdW-DF2's also tested for a magnet, and the other methods have spin only where it found one. Wavenumbers are with the slab held still, so by the reduced mass the stretch of a bond to one of its atoms is too low, by up to about half where that atom is much the lighter. Reactants and products are each at their lowest found, and apart, from runs that aren't among those timed here. Free molecules and solids were relaxed in rev-vdW-DF2 too, in cells and meshes of their own, and each method has one cutoff for them and the slab. Atoms count as bonded within 1.22 times the sum of their covalent radii plus 0.1 Å, and hollows of different stacking aren't told apart.", "search": "The learned potential PET-MAD began 18 scans and 40 guesses with the bonds half made, and refined the lowest, which it also tried at 24 other places. Another learned potential climbed from 32 copies of the lowest tops. DFT tried 4 of the lowest paths, and a lower one may exist. Moves between sites and conformers are taken to be faster than the step. One calculator jumped between all these structures, which is the likely cause of any warning on its trajectory's energy.", "known_errors": ["Against 15 barriers of small molecules on Ru, Rh, Ir and NiAl, derived from measurements (three are those of functionals that match molecular beams, one of them RPBE), the mean absolute error was 0.41 eV (46% of the mean size) in rev-vdW-DF2, 0.50 (55%) in r²SCAN+rVV10, 0.35 (39%) in optB88-vdW and 0.16 (18%) in RPBE. On average rev-vdW-DF2 put the 7 from the gas 0.56 eV (77%) too low, the 5 splittings on the surface 0.29 eV (31%) too low and the 3 recombinations 0.28 eV (22%) too high. In rev-vdW-DF2, 29 differences between them of over 0.2 eV (0.87 on average) were 58% off, and 86% had the right sign. So rev-vdW-DF2 missed our pass mark (0.2 eV and 25%, with differences under 50% off and 85% right in sign). RPBE met it. Trends between faces are barely tested. No measured case had a halogen, a precursor or a large ligand, or was on Mo or a silicide.", "A random 162 steps were searched again on PET-MAD alone, about three times as hard and from another seed. In rev-vdW-DF2 its top was over 0.1 eV lower (about 14% of a typical barrier) in 24, and that much higher in 11. Only 10 of the lower ones were converged saddles that lead to the products, and those were at most 0.5 eV lower.", "As a test of the program alone, VASP made r²SCAN+rVV10 single points on the same structures for 1099 steps of smaller fragments without spin. Its barriers differed from our DFT code's by a mean 0.004 eV (0.6% of their mean size), and by at most 0.03."], "outcome": "The top is a saddle that was converged on DFT's forces, with a negative curvature along its mode. DFT relaxations from its two sides gave the structures before and after it. Those could stop at 0.05 eV/Å, so either may be a shelf and no true minimum.", "top_above_the_reactants_eV": {"rev-vdW-DF2": 0.1, "r²SCAN+rVV10": 0.17, "optB88-vdW": 0.06, "RPBE": 0.11, "range": "0.11 eV, 100% of their mean size (0.11 eV without RPBE)"}, "top_above_the_free_molecule_eV": {"rev-vdW-DF2": -2.56, "r²SCAN+rVV10": -2.68, "optB88-vdW": -2.56, "RPBE": -1.57, "range": "1.11 eV, 47% of their mean size (0.12 eV without RPBE)", "signs": "agree"}, "reaction_energy_eV": {"rev-vdW-DF2": -0.29, "r²SCAN+rVV10": -0.3, "optB88-vdW": -0.36, "RPBE": -0.42, "range": "0.13 eV, 38% of their mean size (0.07 eV without RPBE)", "signs": "agree"}, "rates": {"about": "By transition-state theory, at kT/h over the highest in free energy of the top and the two sides, with no tunnelling, diffusion or count of equivalent paths. Where two fragments meet, a constant is per site, and is to be multiplied by both coverages. The adsorbate's atoms vibrate harmonically on a rigid slab, with imaginary modes and those under 50 cm⁻¹ raised to that, which understates the entropy of what is loosely bound.", "°C": [200, 300, 400], "forward": {"rev-vdW-DF2_zero_point_change_to_the_top_eV": -0.01, "rev-vdW-DF2_prefactor_over_the_top_at_300_°C_per_s": "5.2e+12", "log10_rate_constant_per_s": {"rev-vdW-DF2": [11.8, 12.0, 12.1], "r²SCAN+rVV10": [11.0, 11.3, 11.5], "optB88-vdW": [12.2, 12.3, 12.4], "RPBE": [11.7, 11.9, 12.0], "range": [1.2, 1.0, 0.9], "range_without_RPBE": [1.2, 1.0, 0.9]}}, "backward": {"rev-vdW-DF2_zero_point_change_to_the_top_eV": -0.01, "rev-vdW-DF2_prefactor_over_the_top_at_300_°C_per_s": "4.0e+12", "log10_rate_constant_per_s": {"rev-vdW-DF2": [8.6, 9.3, 9.8], "r²SCAN+rVV10": [7.7, 8.5, 9.2], "optB88-vdW": [8.2, 9.0, 9.5], "RPBE": [7.1, 8.1, 8.8], "range": [1.5, 1.2, 1.0], "range_without_RPBE": [0.9, 0.8, 0.6]}}, "from_the_gas": {"about": "Of an ideal gas that is trapped at every collision, and then either leaves or takes this step, on 15 sites a nm².", "collisions_per_site_and_s_at_10_Pa": [8100.0, 7400.0, 6800.0], "log10_chance_per_collision": {"rev-vdW-DF2": [0.0, 0.0, 0.0], "r²SCAN+rVV10": [0.0, 0.0, 0.0], "optB88-vdW": [0.0, 0.0, 0.0], "RPBE": [0.0, 0.0, 0.0], "range": [0.0, 0.0, 0.0], "range_without_RPBE": [0.0, 0.0, 0.0]}}}, "in_rev-vdW-DF2": {"apart": {"SiCl2*": "Cl to 1 Hf (×2); Si to 3 Hf and 1 Si", "Cl*": "Cl to 1 Hf", "SiCl*": "Si to 2 Hf and 1 Si; Cl to 1 Hf"}, "along_the_path": {"before": {"eV_against_the_top_on_the_structures_mesh": -0.09, "parting_Si2–Cl3_Å": 2.27, "bonded": "Cl to 1 Hf (×2); Si to 3 Hf and 1 Si"}, "top": {"eV_against_the_top_on_the_structures_mesh": 0.0, "parting_Si2–Cl3_Å": 2.88, "bonded": "Cl to 1 Hf (×2); Si to 2 Hf"}, "after": {"eV_against_the_top_on_the_structures_mesh": -0.38, "parting_Si2–Cl3_Å": 4.57, "bonded": "Cl to 1 Hf (×2); Si to 2 Hf and 1 Si"}}, "at_the_top": {"bonds_to_the_slab_Å": {"Cl1–Hf(s)": [2.6], "Si2–Hf(s)": [2.6, 3.15], "Cl3–Hf(s)": [2.46]}, "own_bonds_Å": {"Cl1–Si2": 2.24}, "bader_charge_e": -0.92, "bader_charges_e": {"Cl1": -0.7, "Si2": 0.42, "Cl3": -0.63}, "work_function_eV": {"clean": 4.4, "with_it": 4.74}, "d_band_centre_of_the_bonded_atoms_when_clean_eV": 1.4, "largest_move_of_a_slab_atom_Å": 0.27, "wavenumbers_cm-1": "74i 57 89 96 119 154 206 259 358", "structure_Å": "Cl1 0.00 0.00 2.21; Si2 2.02 -0.73 1.56; Cl3 1.99 -3.53 2.24; Hf(s) -0.08 0.71 -0.29; Hf(s) 2.91 -0.61 -0.88; Hf(s) 2.27 -3.87 -0.18"}}, "notes": ["No barrier was sought between the gas and its adsorbed state."], "run_times": ["a search for a fragment's poses with the learned potential PET-MAD (51 atoms): 230 s on 16 vCPUs (AMD EPYC).", "a search for a step's saddles with the learned potential PET-MAD (51 atoms): 537 s on 16 vCPUs (AMD EPYC).", "rev-vdW-DF2 search for a saddle and its ends in our DFT code, with the learned potential PET-MAD choosing the steps, 2 runs (51 atoms): 543 to 1,497 s each on 16 vCPUs (Intel Xeon).", "rev-vdW-DF2 relaxation of a slab in our DFT code (48 atoms): 69 s on 16 vCPUs (Intel Xeon).", "rev-vdW-DF2 single point on a slab in our DFT code, with a search for lower electronic states, 3 runs (48 to 51 atoms): 25 to 248 s each on 16 vCPUs (AMD EPYC, Intel Xeon).", "r²SCAN+rVV10 single point on a slab in our DFT code, with a search for lower electronic states, 2 runs (48 to 51 atoms): 90 to 115 s each on 16 vCPUs (AMD EPYC).", "optB88-vdW single point on a slab in our DFT code, with a search for lower electronic states, 2 runs (48 to 51 atoms): 50 to 121 s each on 16 vCPUs (AMD EPYC, Intel Xeon).", "RPBE single point on a slab in our DFT code, with a search for lower electronic states, 2 runs (48 to 51 atoms): 24 s each on 16 vCPUs (AMD EPYC).", "searches for saddles and their ends with a learned potential, and not DFT (51 atoms): 11 s on one shared H100.", "rev-vdW-DF2 force constants of an adsorbate by finite differences in our DFT code (51 atoms): 343 s on 16 vCPUs (AMD EPYC)."]}